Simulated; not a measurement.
{"formula": "Ba2CaAl2As4", "space_group": "C2/m", "property": "point defect", "of": {"defect": "Al vacancy"}, "method": {"name": "HSE06 supercell at one k-point, with the atoms held where r²SCAN+rVV10 left them after a search in PBEsol, and corrected for its size", "program": "VASP 6.6.1, with our DFT code for the band gap and the permittivities, and pydefect 0.10.1 for the correction"}, "notes": ["Charges from +3 to −3 were calculated, in a supercell of 54 atoms whose images lie 11.0 Å apart. There, at one mean-value k-point, away from Γ, VASP relaxed 34 defect structures with PBEsol, and then, with r²SCAN+rVV10, the best at each charge that the defect held. A relaxation stops, often at its first step in the second functional, once it is predicted to gain under 4 meV more in the first or 8 meV in the second, and that gain is counted. One that runs out of steps may have up to 50 meV left. The size correction (after Kumagai and Oba) uses a static permittivity of 15.1 to 17.9 by axis.", "VASP then ran HSE06 on six of the defect's structures and on the perfect cell, with the atoms held. Those are the states that were stable in r²SCAN or might become so, and the hybrid hasn't tested any other charge. The valence-band top is the perfect cell's highest level, moved by r²SCAN's step from its k-point to the true top, and the gap of 0.8 eV is HSE06's by our DFT code.", "At a charge of −1 or above, the vacancy's holes can bond the anions around it in many ways. So further starting structures brought those anions together, or moved one towards the empty site. The most promising new structures, if any, were also relaxed in r²SCAN+rVV10, and count where it finds them clearly lower. A still lower one isn't ruled out.", "A shallow level's depth isn't the hybrid's own, since the model takes its mass and permittivity from the study in r²SCAN."], "caution": "Some of these results are doubtful; see the notes after them.", "structure": {"cell": {"a": 15.914, "b": 4.129, "c": 7.767, "beta": 109.65}, "sites": [["Ba", "4i", 0.1235, 0, 0.5445], ["Ca", "2a", 0, 0, 0], ["Al", "4i", 0.3296, 0, 0.0231], ["As", "4i", 0.2106, 0, 0.181], ["As", "4i", 0.475, 0, 0.2502]], "relaxed_in": "r²SCAN+rVV10", "starting_structure": "a calculated one from the Alexandria database"}, "values": {"host_band_gap_eV": 0.84, "stable_charges": [0, -1], "further_charges_may_be_stable": true, "transition_levels": [{"charges": "0/-1", "above_valence_band_eV": 0.04, "below_conduction_band_eV": 0.8, "kind": "shallow acceptor"}]}, "ground_state": {"method": "r²SCAN+rVV10", "program": "our DFT code", "energy_above_hull_meV_per_atom": 5, "magnetic_order": "none"}, "notes_on_the_results": {"notes": ["As the Fermi level rises through the gap, the defect's charge goes from 0 to −1. (0/−1) is shallow: no deeper state of its hole was found, and a hydrogen-like model with a calculated band mass of 0.73 free-electron masses binds it by roughly 0.035 eV. No positive state was found to be stable in the gap (though the crossing (+3/−1) lies only 0.02 eV inside the valence band).", "Counting from the valence-band top, the study from r²SCAN+rVV10's energies, in the same gap, has (0/−1) shallow, about 0.035 eV from the valence-band top by a hydrogen-like model; (−1/−2) at 0.82 eV.", "At a charge of −1, its 4 nearest As (at first 2.39 to 2.58 Å away) move by up to 0.7 Å outwards and 0.1 Å inwards, and two As have formed a bond of 2.60 Å.", "The closed shell at a charge of −3 didn't come out stable, but may be, since in r²SCAN the size correction and the valence-band top's move to HSE06's come to over two thirds of its level's height.", "The remaining notes are on the crystal's structure and ground state.", "At its size, the gap in r²SCAN+rVV10 is typically 20 to 40% too narrow, by our tests, and can be under half the real one."], "on_the_method": {"known_error": "This sort of defect wasn't checked systematically, but donors' levels deeper than 0.1 eV were 0.3 eV from measured ones on average, and anion vacancies' 0.5 eV."}}, "run_times": {"this_property": ["Our DFT code, r²SCAN single point, 2 runs (9 atoms): 9 s (48 k-points) and 16 s (160 k-points) on 4 vCPUs (AMD EPYC).", "Our DFT code, r²SCAN single point with band energies (9 atoms, 96 k-points, bands at 178 k-points): 15 s on 16 vCPUs (AMD EPYC).", "Our DFT code, r²SCAN single point with band energies, 2 runs (9 atoms, 96 k-points): 19 s (bands at 32 k-points) and 19 s (bands at 26 k-points) on 4 vCPUs (AMD EPYC).", "Our DFT code, HSE06 single point with band energies (9 atoms, 80 k-points, bands at 2 k-points): 2.4 min on 16 vCPUs (AMD EPYC).", "Our DFT code, r²SCAN single point with band energies (9 atoms, 80 k-points, bands at 4 k-points): 10 s on 4 vCPUs (AMD EPYC).", "Our DFT code, r²SCAN DFPT Γ-point phonons, permittivity and Born charges with their ground state (9 atoms, 160 k-points, further k-points of its own for the field's response): 95 s on 16 vCPUs (AMD EPYC).", "pydefect, finite-size charge corrections, 43 runs: 2 to 3 s each on 4 vCPUs, summing to 87 s.", "Its runs, timed or not, include those on the perfect crystal, and the semilocal search for the defect's structures."]}}